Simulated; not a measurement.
{"formula": "AgCd2AlTe4", "space_group": "I-42m", "property": "lattice thermal conductivity", "of": {"temperature_K": 600}, "method": {"name": "the phonons' Boltzmann equation with three-phonon, four-phonon and isotope scattering, and wave-like tunnelling between branches, on forces from r²SCAN+rVV10", "program": "The DFT code, phono3py 4.13 and FourPhonon 1.3, with our own scripts for the force constants", "known_error": "In our tests near 300 K, some in PBEsol, crystals that were too anharmonic for this method or had imaginary modes came out at 0.3 to 4 times the measured value."}, "notes": ["The crystal is taken as perfectly ordered, and any mixing of its elements on one kind of site, as in a solid solution, would usually lower the conductivity, and greatly if their masses differ widely.", "Wavevectors q are in the reciprocal axes of the conventional cell.", "The values leave out spin–orbit coupling.", "The remaining notes are on the crystal's structure and ground state.", "r²SCAN+rVV10 puts Cu's and Ag's filled d levels too high, so such a compound's gap is typically 0.6 to 1.1 eV too narrow, and can close.", "With spin–orbit coupling a gap in r²SCAN+rVV10 is usually too narrow, so it needn't be nearer the real one than the gap without."], "caution": "Some of these results are doubtful; see the notes after them.", "values": {"conductivity_W_per_m_K": null}, "structure": {"cell": {"a": 6.43, "c": 12.526}, "sites": [["Ag", "2a", 0, 0, 0], ["Cd", "4d", 0, 0.5, 0.25], ["Al", "2b", 0, 0, 0.5], ["Te", "8i", 0.2391, 0.2391, 0.3825]], "relaxed_in": "r²SCAN+rVV10", "starting_structure": "a calculated one, made by putting other elements into a structure from the Materials Project or the Crystallography Open Database and relaxing it with the learned potential PET-OMat"}, "ground_state": {"method": "r²SCAN+rVV10", "program": "dft", "energy_above_hull_meV_per_atom": 1, "magnetic_order": "none"}, "notes_on_the_results": {"notes": ["The conductivity isn't settled, since in displacements as large as thermal motion's at 600 K the cubic forces are 32.2% of the harmonic ones, and we trust force constants of the lattice at rest only up to 30%. Its phonons' widths are on average 6.9% of their frequencies. The fitted force constants give no imaginary phonon.", "The solution itself came to 0.90 W/(m K), as a mean over directions. That and the figures below may be far off, and count as no values. In our tests, crystals that were too anharmonic mostly came out at 0.4 to 0.9 times their measured conductivities, but CuI at 4 times. The force constants were fitted to the forces in 140 randomly displaced supercells, with Born charges found by perturbation theory with r²SCAN.", "By direction, the solution came to 0.88 W/(m K) in the plane of a and b, and 0.94 along c.", "The heat capacity is 1.27 MJ/(m³ K). In displacements as large as classical thermal motion's, the cubic forces are 32% of the harmonic ones. The strongest bonds set that figure, which says little of a loosely held atom. Over all the modes, most of which carry little heat, the phonons' widths are on average 6.9% of their frequencies, and would be 4.0% without four-phonon scattering. Four-phonon collisions make 39% of the scattering of those that carry the heat.", "Half of the heat is carried by phonons below 18 cm⁻¹, and nine tenths below 58, in a spectrum that reaches 316 and whose widest gap runs from 163 to 292. Half is carried by free paths of over 37 nm, in modes that hold 0.45% of the heat capacity. Half is carried by phonons that are faster than 1.6 km/s, and half by those that live longer than 24 ps. These medians follow whichever modes still carry the heat, so more scattering can raise them.", "By frequency, in steps of 10 cm⁻¹ from zero, the shares of the heat are 23, 31, 19, 6, 6, 4, 1, 3 and 2%, with 4% above 90. By branch, counted from the lowest at each wavevector, the first 6 carry 37, 30, 10, 2, 4 and 5%, and the other 18 together 12%.", "These are the 8 modes with the largest shares of the heat on this mesh of 1,210 wavevectors, each with its number of equivalent wavevectors, its frequency, speed and lifetime, and their joint share: branch 1 at q = (1/11, 0, 0), ×4, 8 cm⁻¹, 1.8 km/s, 160 ps, 6.0%; branch 2 at q = (1/11, 0, 0), ×4, 9 cm⁻¹, 1.8 km/s, 140 ps, 5.2%; branch 1 at q = (1/11, 0, 1/5), ×8, 9 cm⁻¹, 1.2 km/s, 120 ps, 4.2%; branch 3 at q = (0, 0, 1/5), ×2, 17 cm⁻¹, 3.1 km/s, 54 ps, 3.7%; branch 2 at q = (1/11, 0, 1/5), ×8, 14 cm⁻¹, 1.9 km/s, 42 ps, 3.3%; branch 2 at q = (0, 0, 1/5), ×2, 10 cm⁻¹, 1.8 km/s, 120 ps, 2.7%; branch 1 at q = (0, 0, 1/5), ×2, 10 cm⁻¹, 1.8 km/s, 120 ps, 2.7%; branch 2 at q = (1/11, 1/11, 1/5), ×8, 13 cm⁻¹, 1.4 km/s, 63 ps, 2.5%. The modes nearest Γ also stand for the longer waves that the mesh misses, so their shares, and those of the lowest frequencies, depend on the mesh. The four-phonon rates are sampled at random, so the lifetime and share of a mode that is scattered mostly that way can be far off.", "It would be 78% higher without four-phonon scattering, the same with one isotope of each element, and the same by relaxation times, which treat every collision as resisting the flow. The rise without four-phonon scattering is more than those collisions' share suggests, partly since it rests on modes with little other scattering, which are sampled coarsely. Tunnelling between modes gives 14% of it, or 0.12 W/(m K), which is left out of the shares of the heat above. Our own correction for the longest sound waves, which phono3py's mesh samples poorly, gives 14% of the conductivity. In grains of 100 nm, whose walls scatter every phonon, it is 0.63 W/(m K), or 70% as much. Of the heat in those grains, tunnelling aside, half is carried below 24 cm⁻¹ and nine tenths below 75, and the lowest three branches carry 65%. With the bulk crystal's tunnelling, the conductivity within such a grain is 0.63 W/(m K) along a, 0.63 along b and 0.62 along c. Tunnelling isn't calculated again for the mean values without four-phonon scattering, with one isotope of each element and in grains, but is held at 0.12 W/(m K).", "By the fitted force constants, the lowest optical mode at Γ is 30 cm⁻¹, moving the atoms mostly perpendicular to c, with 41% of its kinetic energy on Te, 32% on Ag and 27% on Cd; and the lowest mode of the waves that double the cell, at q = (1/2, 1/2, 0), is 26 cm⁻¹, with 48% of its kinetic energy on Te, 30% on Cd and 23% on Ag. Under 40 cm⁻¹ the fit can be off by tens of cm⁻¹, and can hide a weak instability.", "At 600 K its phonons are strongly damped. Heat then also shifts their frequencies, which is left out, and can change the value by a third or more.", "A separate calculation of its harmonic spectrum, by frozen waves, found no imaginary mode at its own wavevectors."]}, "run_times": {"this_property": ["Drawing of randomly displaced supercells: 1 s on 4 vCPUs (AMD EPYC).", "r²SCAN+rVV10 single point, 128 runs: from 8 s (24 atoms, 12 k-points) to 32 s (40 atoms, 12 k-points) on 16 vCPUs, summing to 34 min.", "r²SCAN+rVV10 single point, 16 runs (24 atoms, 9 k-points): 23 to 27 s each on 4 vCPUs (AMD EPYC), summing to 6.6 min.", "r²SCAN DFPT permittivity and Born charges with their ground state (8 atoms, 5×5×5 k-mesh, further k-points of its own for the field's response): 2.3 min on 4 vCPUs (Intel Xeon 6975P-C).", "phono3py and FourPhonon, phonon Boltzmann transport with three-phonon scattering and randomly sampled four-phonon processes, after a fit of force constants to given forces (8 atoms, 1,210 three-phonon q-points): 2.8 min on 16 vCPUs (AMD EPYC).", "Together these used 10 vCPU-hours."]}}